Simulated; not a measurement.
{"formula": "Y6C2OS3", "space_group": "C2/m", "property": "plasma frequency and Fermi velocity", "method": {"name": "r²SCAN", "program": "Our DFT code and BoltzTraP2 26.3.1", "known_error": "In our tests on 28 metals, its plasma frequencies missed the measured ones by 13% in the median and were mostly too high, most of all in the magnets Fe and FeSn, at 1.7 and 2.6 times the measured."}, "notes": ["BoltzTraP2 interpolated the bands from 2114 irreducible k-points. The sums over the Fermi surface are at 300 K, without spin–orbit coupling. The plasma frequency is Drude's, unscreened. All electrons are taken to have one mean free path λ, which isn't calculated. Correlations that make electrons heavier are left out."], "values": {"plasma_frequency_eV": 4.09, "rms_fermi_velocity_1e5_m_per_s": 6.74, "resistivity_times_mean_free_path_1e-16_ohm_m2": 20.4, "lowest_plasma_frequency_eV": 3.82, "highest_plasma_frequency_eV": 4.25, "resistivity_times_mean_free_path_along_best_axis_1e-16_ohm_m2": 18.9, "resistivity_times_mean_free_path_along_worst_axis_1e-16_ohm_m2": 22.5}, "structure": {"cell": {"a": 6.377, "b": 11.035, "c": 6.62, "beta": 108.71}, "sites": [["Y", "4i", 0.268, 0, 0.7859], ["Y", "8j", 0.2409, 0.1693, 0.2141], ["C", "4g", 0, 0.3332, 0], ["O", "2a", 0, 0, 0], ["S", "2d", 0, 0.5, 0.5], ["S", "4h", 0, 0.1658, 0.5]], "relaxed_in": "r²SCAN", "starting_structure": "a calculated one from the Alexandria database"}, "ground_state": {"method": "r²SCAN", "program": "our DFT code", "energy_above_hull_meV_per_atom": 20, "magnetic_order": "none"}, "repeats": [{"of": "a sum over the Fermi surface", "report": ["Fermi surface at 300 K, on the structure that our DFT code relaxed, by BoltzTraP2 on VASP's bands in r²SCAN without spin–orbit coupling.", "The plasma frequency is 4.26 eV along b, 4.19 at 6° from a and 3.82 at 6° from the normal to the ab plane, with a root mean square of 4.09. The root-mean-square velocity is 6.75 × 10⁵ m/s. On its own k-mesh and at 300 K, this sum has 0.26 states per eV and atom at the Fermi level.", "With one mean free path for all electrons, the resistivity times that path is 18.9 × 10⁻¹⁶ Ω m² along b, 20.0 at 8° from a and 22.5 at 8° from the normal to the ab plane, with a harmonic mean of 20.4.", "Each run chooses its own uniform k-mesh, which here has 7,776 points, so part of any difference from another run may be the mesh's."], "run_times": {"this_calculation": ["BoltzTraP2, band interpolation and Boltzmann transport, 4 runs (12 atoms, 3 bands): from 6 s (107 irreducible k-points) to 16 s (2,114 irreducible k-points) on 4 vCPUs (AMD EPYC), summing to 36 s."]}}], "notes_on_the_results": {"notes": ["The plasma frequency is 4.25 eV along b, 4.19 at 6° from a and 3.82 at 6° from the normal to the ab plane, with a root mean square of 4.09. On their own k-mesh, these sums have 0.26 states per eV and atom at the Fermi level.", "The resistivity times λ is 18.9 × 10⁻¹⁶ Ω m² along b, 20.0 at 8° from a and 22.5 at 8° from the normal to the ab plane, with a harmonic mean of 20.4."]}, "run_times": {"this_property": ["Our DFT code, r²SCAN single point with band energies, 7 runs (12 atoms, 6×6×6 k-mesh): from 11 s (bands at 107 k-points) to 44 s (bands at 2,114 k-points) on 16 vCPUs (AMD EPYC), summing to 2.2 min.", "BoltzTraP2, band interpolation and Boltzmann transport, 4 runs (12 atoms, 3 bands): from 5 s (107 irreducible k-points) to 23 s (2,114 irreducible k-points) on 4 vCPUs (AMD EPYC), summing to 39 s.", "Together these used 38 vCPU-minutes."]}}